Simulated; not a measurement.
{"formula": "Sc5Ag", "space_group": "P4/mmm", "property": "orbital make-up of the electronic states", "method": {"name": "r²SCAN, with Löwdin's projections of the states", "program": "our DFT code", "known_error": "In our tests on 61 crystals, our DFT code and VASP agreed within 0.05 eV on a centre and 1 point on a share nine times in ten, but another choice of orbitals often changes a share by 10 to 60% of itself, and typically moves a centre by 0.1 eV, or by 0.3 for an early metal's d and 0.7 for a metal's p."}, "notes": ["Our DFT code projects the states on free atoms' orbitals, made orthogonal by Löwdin's method, and our own script averages over energy, so counts and shares are approximate.", "A shell's centre is the mean energy of the middle 80% of its filled states, over all its element's atoms, and its marks are the means around their 10% and 90% points. Its count includes its share of the bonds, so a formally empty shell has one too.", "Energies are from the Fermi level, and states are counted down to −12 eV, or −17 for Sc 3d. A shell may have gaps between its marks, so its centre is a mean and needn't be a level. Weight in a distant band can pull a mark far out, and the centre too.", "Densities of states are of both spins, and are converged to about 5%, except beside narrow peaks and in dips. Those at the Fermi level are averaged over about 0.1 eV, so beside a steep edge they take in its tail.", "The rest of the states lies in shells that aren't named, such as most elements' outer s, or in no orbital, as between the atoms. Most metals' empty p shells aren't projected on, so their neighbours' counts and shares take in part of that weight.", "The d shell of Sc is wide enough to take in part of the neighbours' states, so its weight in the filled states and at the Fermi level can be too high.", "The remaining notes are on the crystal's structure and ground state.", "r²SCAN can give a metal moments that are too large, or that the real one lacks, and can choose the wrong order."], "caution": "The crystal's structure or ground state is in some doubt; see the notes after the results.", "structure": {"cell": {"a": 3.427, "c": 11.932}, "sites": [["Sc", "1a", 0, 0, 0], ["Sc", "2g", 0, 0, 0.3566], ["Sc", "2h", 0.5, 0.5, 0.1807], ["Ag", "1d", 0.5, 0.5, 0.5]], "relaxed_in": "r²SCAN", "starting_structure": "a calculated one from the Alexandria database"}, "values": {"filled_shells": {"Sc 3d": {"electrons_per_atom": 1.9, "centre_eV": -0.94, "lower_mark_eV": -2.6, "upper_mark_eV": -0.2}, "Ag 4d": {"electrons_per_atom": 9.7, "centre_eV": -5.24, "lower_mark_eV": -5.6, "upper_mark_eV": -4.8}}, "states_at_the_fermi_level_per_eV_per_atom": 0.87, "mean_states_per_eV_per_atom_in_ranges_from_the_fermi_level": {"−1.5 to 0 eV": 1.02, "−0.3 to 0 eV": 1.15, "0 to 0.3 eV": 0.8, "0 to 1.5 eV": 1.4}, "shares_at_the_fermi_level_percent": {"Sc 3d": 79, "Ag 4d": 1, "the rest": 20}, "states_at_the_fermi_level_per_eV_per_atom_of_its_element": {"Sc 3d": 0.83, "Ag 4d": 0.057}}, "ground_state": {"method": "r²SCAN", "program": "our DFT code", "energy_above_hull_meV_per_atom": 50, "magnetic_order": "ferrimagnetic", "kind_of_order_is_decided_in_this_method": false}, "notes_on_the_results": {"notes": ["Within 1.5 eV of the Fermi level the density of states, per eV and atom and averaged over about 0.1 eV, is highest (2.11) at +1.00 eV. Within 1.5 eV of the Fermi level it is lowest (0.70) at the lower end of that range.", "The remaining notes are on the crystal's structure and ground state.", "The magnetic order is undecided, since the lowest states are too close to rank with confidence."]}, "run_times": {"this_property": ["Our DFT code, r²SCAN single point with density of states (6 atoms, 300 k-points, 2,166-point k-mesh for the density of states, spin-polarised): 24 s on 16 vCPUs (AMD EPYC)."]}}